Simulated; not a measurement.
{"formula": "Mn2CoAl", "space_group": "F-43m", "property": "dilute substitutional solute", "of": {"solute": "Si"}, "method": {"name": "r²SCAN supercell, relaxed in a fixed cell and corrected for its strain", "program": "dft", "known_error": "In pure non-magnetic metals, plain r²SCAN missed 22 measured heats of solution by 0.13 eV on average and up to 0.5, 32 changes of volume by 0.6 Å³ and up to 3.8, with transition metals' the worst, and 18 bindings with a vacancy by 0.07 eV and up to 0.2, and all three heats at saturation were 0.3 to 0.7 eV too high; no compound was checked; no magnet was checked in this functional."}, "notes": ["One atom of Si took the place of one of Al or Mn or Co in a ferrimagnetic supercell of 64 atoms that repeats every 10.1 Å, and the atoms were relaxed in the fixed cell. Each of four unlike sites was calculated.", "An element's sites are numbered in the order in which the structure lists them.", "The remaining notes are on the crystal's structure and ground state.", "A real form can lie above another if it is made at high pressure or temperature. DFT can also misrank two forms, as r²SCAN puts rutile above anatase, and hcp Co above bcc.", "r²SCAN puts the magnetic metals Cr, Fe and Co too low in energy beside many of their compounds, so one that has been made can seem unstable, most of all where that element is among its competing phases.", "r²SCAN can give a metal moments that are too large, or that the real one lacks, and can choose the wrong order.", "r²SCAN's large moments on Mn made several metals' volumes over 5% too large in our tests."], "caution": "The crystal's structure or ground state is in some doubt; see the notes after the results.", "structure": {"cell": {"a": 5.838}, "sites": [["Mn", "4a", 0, 0, 0], ["Mn", "4c", 0.25, 0.25, 0.25], ["Co", "4b", 0.5, 0.5, 0.5], ["Al", "4d", 0.75, 0.75, 0.75]], "relaxed_in": "r²SCAN", "starting_structure": "a calculated one from the Materials Project"}, "values": {"replaces": "Al", "heat_of_solution_from_its_element_eV": -0.61, "chemical_potential_of_the_replaced_atom_for_that_heat_from_its_element_eV": -0.56, "heat_of_solution_at_saturation_eV": 0.27, "change_of_volume_Å3_per_solute_atom": -5.0}, "ground_state": {"method": "r²SCAN", "program": "dft", "energy_above_hull_meV_per_atom": 29, "magnetic_order": "ferrimagnetic"}, "notes_on_the_results": {"notes": ["Its heat of solution on Al is −0.61 eV, counted from Si (space group Fd-3m), so dissolving it gives off heat. By these energies the host lies above a mixture of other phases, and so can't grow in equilibrium. The conditions that those would set stand in for its growth, with a chemical potential, counted from the element at 0 K, of −0.56 eV for Al. The heat would be 0.22 eV on Mn2, 0.34 eV on Co and 0.72 eV on Mn1. At saturation the heat on Al is 0.27 eV, with chemical potentials, counted from the elements at 0 K, of −0.88 eV for Si and −0.56 eV for Al, in equilibrium with solid CoAl from the Materials Project, solid MnAl from the Materials Project, solid Mn₂Co from our own calculations and solid Mn₃Si from our own calculations. That heat depends on how stable solid Mn₂Co and solid Mn₃Si really are, for which only a predicted structure was used. The higher the heat at saturation, the less dissolves. The host lies 23 meV per atom above its competing phases of other formulas, and is taken as level with them for the chemical potentials, which is a convention: setting them by the host and some of those phases could move a heat by many times that much.", "With the Si on Al, relaxing moves the nearest atoms: 10 Mn by 0.01 Å inwards on average; 4 Co by 0.04 Å inwards. The Si stays on the site, and as nearest neighbours has 10 Mn at 2.48 to 2.93 Å and 4 Co at 2.48 Å. By the cell's stress and the host's bulk modulus, each atom of Si would shrink the crystal by 5.0 Å³, or 40% of a mean atom's volume. The Si has next to no moment. It changes the crystal's net moment by +0.80 μB.", "On Mn2 the Si would change the volume by −3.3 Å³, and has 4 Co at 2.44 Å, 4 Mn at 2.50 Å and 6 Al at 2.97 Å. On Co it would change the volume by +6.8 Å³, and has 10 Mn at 2.50 to 2.90 Å and 4 Al at 2.65 Å. On Mn1 it would change the volume by −1.3 Å³, and has 4 Mn at 2.51 Å, 4 Al at 2.56 Å and 6 Co at 2.91 Å.", "No site between the atoms was calculated. Each cell was relaxed again after the Si had been pushed 0.3 Å off its place, so that no symmetry could hold it. That gained no more than 0.02 eV. A lower form may still have been missed. Zero-point motion and the entropy of vibrations are left out.", "The remaining notes are on the crystal's structure and ground state.", "The crystal lies 29 meV per atom above another structure of this formula, one from our own calculations in space group Fm-3m."]}, "run_times": {"this_property": ["Choice of a supercell: 2 s on 16 vCPUs (Intel Xeon).", "r²SCAN single point, 3 runs (4 atoms, 3,456 k-points, spin-polarised): 8 to 15 s each on 4 vCPUs, summing to 37 s.", "r²SCAN single point, 5 runs (64 atoms, 6×6×6 k-mesh, spin-polarised): 93 s to 10 min each on 16 vCPUs (AMD EPYC), summing to 17 min.", "r²SCAN relaxation in a fixed cell, 13 runs (64 atoms, 3×3×3 k-mesh, spin-polarised): from 32 s (3 steps) to 9.6 min (11 steps) on 16 vCPUs, summing to 28 min.", "Together these used 12 vCPU-hours.", "Its runs, timed or not, include those on the perfect crystal, but not any shared ones behind its elements' energies and its competing phases."]}}